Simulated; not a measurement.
{"formula": "Rh2Bi3", "space_group": "R-3c", "property": "orbital make-up of the electronic states", "method": {"name": "r²SCAN, with Löwdin's projections of the states", "program": "our DFT code", "known_error": "In our tests on 61 crystals, our DFT code and VASP agreed within 0.05 eV on a centre and 1 point on a share nine times in ten, but another choice of orbitals often changes a share by 10 to 60% of itself, and typically moves a centre by 0.1 eV, or by 0.3 for an early metal's d and 0.7 for a metal's p."}, "notes": ["Our DFT code projects the states on free atoms' orbitals, made orthogonal by Löwdin's method, and our own script averages over energy, so counts and shares are approximate.", "A shell's centre is the mean energy of the middle 80% of its filled states, over all its element's atoms, and its marks are the means around their 10% and 90% points. Its count includes its share of the bonds, so a formally empty shell has one too.", "Energies are from the Fermi level, and states are counted down to −12 eV, or −17 for Bi 6s and Bi 6p. A shell may have gaps between its marks, so its centre is a mean and needn't be a level. Weight in a distant band can pull a mark far out, and the centre too.", "Densities of states are of both spins, and are converged to about 5%, except beside narrow peaks and in dips. Those at the Fermi level are averaged over about 0.1 eV, so beside a steep edge they take in its tail.", "The rest of the states lies in shells that aren't named, such as most elements' outer s, or in no orbital, as between the atoms. Most metals' empty p shells aren't projected on, so their neighbours' counts and shares take in part of that weight.", "These states are calculated without spin–orbit coupling, which would split Bi 6p."], "structure": {"cell": {"a": 6.969, "c": 17.209}, "sites": [["Rh", "12c", 0, 0, 0.1652], ["Bi", "18e", 0.3377, 0, 0.25]], "relaxed_in": "r²SCAN", "starting_structure": "a calculated one from the Alexandria database"}, "values": {"filled_shells": {"Rh 4d": {"electrons_per_atom": 8.5, "centre_eV": -2.54, "lower_mark_eV": -4.3, "upper_mark_eV": -1.0}, "Bi 6s": {"electrons_per_atom": 1.8, "centre_eV": -11.19, "lower_mark_eV": -12.2, "upper_mark_eV": -7.4}, "Bi 6p": {"electrons_per_atom": 3.1, "centre_eV": -3.12, "lower_mark_eV": -5.3, "upper_mark_eV": -0.7}}, "states_at_the_fermi_level_per_eV_per_atom": 0.65, "mean_states_per_eV_per_atom_in_ranges_from_the_fermi_level": {"−1.5 to 0 eV": 0.64, "−0.3 to 0 eV": 0.66, "0 to 0.3 eV": 0.6, "0 to 1.5 eV": 0.5}, "shares_at_the_fermi_level_percent": {"Rh 4d": 46, "Bi 6p": 45, "Bi 6s": 5, "the rest": 3}, "states_at_the_fermi_level_per_eV_per_atom_of_its_element": {"Rh 4d": 0.75, "Bi 6s": 0.057, "Bi 6p": 0.49}}, "ground_state": {"method": "r²SCAN", "program": "our DFT code", "energy_above_hull_meV_per_atom": 66, "magnetic_order": "none"}, "notes_on_the_results": {"notes": ["Within 1.5 eV of the Fermi level the density of states, per eV and atom and averaged over about 0.1 eV, is highest (1.11) at the lower end of that range. Within 1.5 eV of the Fermi level it is lowest (0.40) at +0.95 eV.", "The remaining notes are on the crystal's structure and ground state.", "The crystal's relaxation began in space group C2/c with 10 atoms in the primitive cell, and ended within 0.03 Å of the higher symmetry of space group R-3c."]}, "run_times": {"this_property": ["Our DFT code, r²SCAN single point with density of states (10 atoms, 6×6×6 k-mesh, 12×12×12 k-mesh for the density of states): 2.3 min on 16 vCPUs (Intel Xeon)."]}}